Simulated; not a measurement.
{"formula": "Ba6Co5O15", "space_group": "P1", "property": "magnetic ground state among collinear orders", "method": {"name": "r²SCAN+U (U = 2.3 eV on Co)", "program": "dft", "known_error": "On oxides and halides with a U in our tests, it told rightly whether a magnet has a net moment or is an antiferromagnet in 158 of 184, missed measured ordered moments by 0.3 μB on average, and gave an order to 10 of 11 that really have none. Its competing phases and elements may have used any of our builds. Put on one zero, their energies agreed within 0.13 meV per atom in nine of ten, but about one magnetic run in fifty ended in another state."}, "notes": ["The moments are spins alone, and a site's is that within a sphere whose radius is about 0.4 of its atom's shortest bond.", "A label such as Co3 counts that element's sites, in the structure's order.", "In our tests on oxides, the gap in r²SCAN with a U missed measured ones by 0.5 eV on average, and was about as often too wide as too narrow.", "With a U, an order of the d orbitals can distort a crystal far more than it really does."], "caution": "Some of these results are doubtful; see the notes after them.", "values": {"magnetic_order": "ferrimagnetic", "kind_of_order_is_decided_in_this_method": false, "net_moment_μB_per_formula_unit": 3.0, "magnetisation_T": 0.095, "list_of_orders": [{"order": "spins opposed in all of the Co1–Co2 pairs at 2.50 Å, all of the Co1–Co4 pairs at 4.94 Å, all of the Co1–Co3 pairs at 5.76 Å and none of the Co1–Co4 pairs at 5.78 Å", "energy_meV_per_magnetic_atom": -15.0}, {"order": "the ground state's order (spins opposed in all of the Co1–Co2 pairs at 2.50 Å, all of the Co1–Co4 pairs at 4.94 Å, none of the Co1–Co3 pairs at 5.76 Å and all of the Co1–Co4 pairs at 5.78 Å)", "energy_meV_per_magnetic_atom": -14.9}, {"order": "spins opposed in all of the Co1–Co2 pairs at 2.50 Å, all of the Co1–Co4 pairs at 4.94 Å, none of the Co1–Co3 pairs at 5.76 Å and none of the Co1–Co4 pairs at 5.78 Å", "energy_meV_per_magnetic_atom": -14.8}, {"order": "parallel spins", "energy_meV_per_magnetic_atom": 0}]}, "structure": {"cell": {"a": 7.148, "b": 7.154, "c": 7.165, "alpha": 88.57, "beta": 88.53, "gamma": 88.76}, "sites": [["Ba", "1a", 0, 0, 0], ["Ba", "1a", 0.1383, 0.5275, 0.828], ["Ba", "1a", 0.3252, 0.3468, 0.3227], ["Ba", "1a", 0.5048, 0.8163, 0.1841], ["Ba", "1a", 0.6724, 0.6724, 0.6533], ["Ba", "1a", 0.8539, 0.1763, 0.4682], ["Co", "1a", 0.0972, 0.7712, 0.4217], ["Co", "1a", 0.2932, 0.9701, 0.6183], ["Co", "1a", 0.494, 0.1763, 0.8335], ["Co", "1a", 0.7093, 0.3776, 0.0349], ["Co", "1a", 0.906, 0.5767, 0.2283], ["O", "1a", 0.0049, 0.5337, 0.4723], ["O", "1a", 0.0444, 0.8758, 0.6607], ["O", "1a", 0.1493, 0.6756, 0.1796], ["O", "1a", 0.1985, 0.0025, 0.3643], ["O", "1a", 0.2399, 0.2092, 0.6886], ["O", "1a", 0.332, 0.7164, 0.5279], ["O", "1a", 0.3769, 0.9314, 0.8645], ["O", "1a", 0.4608, 0.4182, 0.9513], ["O", "1a", 0.5334, 0.0404, 0.5674], ["O", "1a", 0.636, 0.1382, 0.0897], ["O", "1a", 0.6656, 0.4721, 0.2833], ["O", "1a", 0.7547, 0.302, 0.7925], ["O", "1a", 0.7977, 0.6291, 0.9906], ["O", "1a", 0.8598, 0.8204, 0.3293], ["O", "1a", 0.9627, 0.3383, 0.1267]], "relaxed_in": "r²SCAN+U (U = 2.3 eV on Co)", "starting_structure": "a guess, made by putting other elements into another crystal's structure, and relaxing or resizing it with learned potentials"}, "ground_state": {"method": "r²SCAN+U", "program": "dft", "energy_above_hull_meV_per_atom": 0}, "notes_on_the_results": {"notes": ["By their coarse meshes of k-points, the list's energies can be several meV off.", "The crystal's structure is within 0.1 Å of space group C2.", "The crystal's relaxation began in space group R32 with 26 atoms in the primitive cell, and didn't keep that symmetry.", "The magnetic order is undecided, since the lowest states are too close to rank with confidence. One of them has opposed spins and no net moment, and the values are for another. Spins are opposed in all of the Co1–Co2 pairs at 2.50 Å and in all of the Co3–Co4 pairs at 2.61 Å.", "No state is clearly lower than this one, of those found from 44 collinear starts. The list's distances and energies, per magnetic atom, are from rougher runs with fewer k-points, on the structure relaxed from parallel spins. With the two compared states relaxed and with the full k-points, this state lies 16.4 meV per magnetic atom below parallel spins. The gap depends on the order: in r²SCAN+U and on the same k-points, another state, with opposed spins and no net moment, has a gap that is 0.05 eV wider. The list leaves out further states, from −14.7 up. The atoms that count as magnetic here are 4/5 of the Co.", "The electrons with a U may settle in several states, and this is the lowest that a search found in this cell. The orbitals with a U have less symmetry than the starting structure, and the atoms were free to follow. A run that starts from free atoms' orbitals, with high parallel spins, ends instead in another insulating state. That lies 110 meV per atom above the lowest state that a search of the orbitals finds, with both on a starting guess that a learned potential had relaxed and DFT hadn't."]}}